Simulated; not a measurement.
{"formula": "Mg3RhAl3Si2", "space_group": "P-62m", "property": "relaxed structure and formation energy", "method": {"name": "r²SCAN", "program": "dft", "known_error": "On alloys and other crystals with few anions or none in our tests, it missed measured formation enthalpies by 0.05 eV per atom and volumes by 1.5% on average. Its competing phases and elements may have used any of our builds. Put on one zero, their energies agreed within 0.13 meV per atom in nine of ten, but about one magnetic run in fifty ended in another state."}, "notes": ["A learned potential took the relaxation's first steps, and DFT finished it. No distortion of lower symmetry was looked for, except any that an order of spins or orbitals brings, so the crystal may be unstable against one.", "The hull is built from a list of measured and predicted phases of these elements, in the same method. Most of those were relaxed by a learned potential and then loosely by DFT, which in a few left the potential's cell as it was.", "In our tests the cohesive energies of 22 transition metals missed by 0.4 eV per atom on average, and a compound carries its elements' errors in proportion.", "The states at the Fermi level are averaged over about 0.1 eV.", "The formation energy is relative to hcp Mg, fcc Rh, fcc Al and diamond Si.", "Our list of phases has no other structure of this formula, so none was compared."], "structure": {"cell": {"a": 6.664, "c": 3.961}, "sites": [["Mg", "3f", 0.4055, 0, 0], ["Rh", "1a", 0, 0, 0], ["Al", "3g", 0.7547, 0, 0.5], ["Si", "2d", "1/3", "2/3", 0.5]], "relaxed_in": "r²SCAN", "before_relaxation": {"source": "a calculated one from the Alexandria database", "space_group": "P-62m", "cell": {"a": 6.702, "c": 3.985}, "sites": [["Mg", "3f", 0.405, 0, 0], ["Rh", "1a", 0, 0, 0], ["Al", "3g", 0.7549, 0, 0.5], ["Si", "2d", "1/3", "2/3", 0.5]]}}, "values": {"formation_energy_eV_per_atom": -0.353, "energy_above_hull_meV_per_atom": 60, "cohesive_energy_eV_per_atom": 3.76, "band_gap_eV": 0.0, "states_at_fermi_level_per_eV_per_atom": 0.42, "unenhanced_sommerfeld_coefficient_mJ_per_K2_per_mol_of_atoms": 1.0, "density_g_per_cm3": 3.41, "volume_Å3_per_atom": 16.93, "magnetic_order": "none", "dimensions_of_bonding": 3, "is_polar": false, "nearest_neighbours_Å": {"Al–Si": 2.57, "Rh–Al": 2.57, "Mg–Rh": 2.7}, "neighbours": {"Mg": "1 Rh at 2.70 Å, 4 Si at 2.83 Å and 6 Al (2 at 3.06 and 4 at 3.08 Å)", "Rh": "6 Al at 2.57 Å and 3 Mg at 2.70 Å", "Al": "2 Si at 2.57 Å, 2 Rh at 2.57 Å, 2 Al at 2.83 Å and 6 Mg (2 at 3.06 and 4 at 3.08 Å)", "Si": "3 Al at 2.57 Å and 6 Mg at 2.83 Å"}, "shortest_distances_of_other_pairs_Å": {"Mg–Mg": 3.51, "Si–Si": 3.85, "Rh–Rh": 3.96}, "lowest_mixture_of_other_formulas": [{"formula": "Mg2Si", "space_group": "Fm-3m", "share_of_atoms": 0.5, "formation_energy_eV_per_atom": -0.204, "structure_is_from": "the Materials Project"}, {"formula": "Rh2Al5", "space_group": "P6_3/mmc", "share_of_atoms": 0.292, "formation_energy_eV_per_atom": -0.797, "structure_is_from": "the Materials Project"}, {"formula": "Rh2Al9", "space_group": "P2_1/c", "share_of_atoms": 0.153, "formation_energy_eV_per_atom": -0.517, "structure_is_from": "the Materials Project"}, {"formula": "Si", "share_of_atoms": 0.056}], "energy_above_that_mixture_meV_per_atom": 60}, "notes_on_the_results": {"notes": ["No lower state came from starting with parallel or opposed spins."]}, "run_times": {"relaxation_and_ground_state": ["The learned potential PET-MAD, first guess at the structure, which DFT may not use (9 atoms): 14 s on 4 vCPUs (Intel Xeon).", "r²SCAN single point, 11 runs: from 7 s (9 atoms, 270 k-points, light settings) to 24 s (18 atoms, 135 k-points, spin-polarised, light settings) on 4 vCPUs (AMD EPYC), summing to 2.4 min.", "r²SCAN single point, 2 runs (18 atoms, spin-polarised, light settings): 17 s (180 k-points) and 21 s (162 k-points) on 16 vCPUs (AMD EPYC).", "r²SCAN relaxation (9 atoms, 360 k-points, 5 steps): 19 s on 4 vCPUs (AMD EPYC).", "r²SCAN single point with band energies (9 atoms, 360 k-points, bands at 144 k-points): 9 s on 16 vCPUs (AMD EPYC).", "Together these used 24 vCPU-minutes."]}}